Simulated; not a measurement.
{"formula": "Cr2Mn21C6", "space_group": "P1", "property": "magnetic moments under pressure", "method": {"name": "r²SCAN, from cells of slightly less and more volume with the shape and atoms relaxed, at 0 K", "program": "dft", "known_error": "In our tests of r²SCAN on three strongly magnetic metals, the net moment's fall with pressure was within 12% of the measured one in two of them, but three times too small in YFe₂, and in 29 crystals whose d ln m/d ln V was 1 or more, another meta-GGA found no magnetic order in half, and typically differed by a factor of two in the rest."}, "notes": ["r²SCAN can give V, Cr or Mn moments that are too large, or that the real metal lacks, and may then make it far too soft. In one test, on ten metals in which a third or more of the atoms were of those elements and had at least 1 μB, three bulk moduli were 24 to 43% below the measured ones, and the rest within 18%.", "The remaining notes are on the crystal's structure and ground state.", "r²SCAN puts the magnetic metals Cr, Fe and Co too low in energy beside many of their compounds, so one that has been made can seem unstable, most of all where that element is among its competing phases.", "A non-collinear magnetic order, of which none was calculated, may be lower.", "r²SCAN can give a metal moments that are too large, or that the real one lacks, and can choose the wrong order.", "r²SCAN's large moments on Mn made several metals' volumes over 5% too large in our tests."], "caution": "The crystal's structure or ground state is in some doubt; see the notes after the results.", "structure": {"cell": {"a": 7.511, "b": 7.534, "c": 7.598, "alpha": 60.44, "beta": 60.67, "gamma": 60.24}, "sites": [["Cr", "1a", 0, 0, 0], ["Cr", "1a", 0.4974, 0.504, 0.4845], ["Mn", "1a", 0.1019, 0.6344, 0.6253], ["Mn", "1a", 0.2383, 0.2558, 0.5799], ["Mn", "1a", 0.2419, 0.5941, 0.2366], ["Mn", "1a", 0.2419, 0.921, 0.5795], ["Mn", "1a", 0.2503, 0.2541, 0.2338], ["Mn", "1a", 0.2501, 0.5883, 0.8959], ["Mn", "1a", 0.2575, 0.9028, 0.2416], ["Mn", "1a", 0.2661, 0.2484, 0.8972], ["Mn", "1a", 0.3975, 0.8692, 0.8521], ["Mn", "1a", 0.5843, 0.2621, 0.8985], ["Mn", "1a", 0.584, 0.9166, 0.2485], ["Mn", "1a", 0.5887, 0.2605, 0.237], ["Mn", "1a", 0.6267, 0.6344, 0.6215], ["Mn", "1a", 0.6334, 0.1068, 0.6192], ["Mn", "1a", 0.6337, 0.6389, 0.0828], ["Mn", "1a", 0.8658, 0.8661, 0.3952], ["Mn", "1a", 0.8672, 0.3967, 0.8585], ["Mn", "1a", 0.871, 0.8727, 0.8568], ["Mn", "1a", 0.9076, 0.2478, 0.5811], ["Mn", "1a", 0.9076, 0.5938, 0.2325], ["Mn", "1a", 0.9148, 0.2456, 0.2417], ["C", "1a", 0.5228, 0.5326, 0.9629], ["C", "1a", 0.529, 0.9763, 0.5171], ["C", "1a", 0.5338, 0.9736, 0.9559], ["C", "1a", 0.9636, 0.5353, 0.52], ["C", "1a", 0.973, 0.5297, 0.9595], ["C", "1a", 0.9754, 0.9689, 0.5162]], "relaxed_in": "r²SCAN", "starting_structure": "a calculated one from the Alexandria database"}, "values": {"log_moment_slope_with_log_volume": 1.89, "hydrostatic_bulk_modulus_GPa": 124}, "ground_state": {"method": "r²SCAN", "program": "dft", "energy_above_hull_meV_per_atom": 90, "magnetic_order": "ferrimagnetic", "kind_of_order_is_decided_in_this_method": false}, "notes_on_the_results": {"notes": ["With 2% less and more volume (steps of 0.02 in ln V), and the shape and atoms relaxed, in the same magnetic order, the pressure changes by +2.64 and −2.32 GPa, which is a bulk modulus of 124 GPa. Each 1% of volume changes a by 0.30%, b by 0.35% and c by 0.33%, and the angles too.", "The integral of the spin density's size, which is 2.17 μB per atom, changes by −3.76% when squeezed and by +3.79% when stretched, so d ln m/d ln V is 1.89. The net moment changes by +0.053 and −0.091 μB per formula unit.", "The remaining notes are on the crystal's structure and ground state.", "The crystal's relaxation began in space group Fm-3m with 29 atoms in the primitive cell, and didn't keep that symmetry.", "The magnetic order is undecided, since the lowest states are too close to rank with confidence."]}, "run_times": {"this_property": ["r²SCAN relaxation in a fixed cell, 9 runs (29 atoms, 7×7×7 k-mesh, spin-polarised): from 11 min (2 steps) to 41 min (6 steps) on 16 vCPUs (Intel Xeon), summing to 3.5 h."]}}